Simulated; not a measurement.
{"formula": "Pd6Sn2Te", "space_group": "P-62m", "property": "orbital make-up of the electronic states", "method": {"name": "r²SCAN, with Löwdin's projections of the states", "program": "our DFT code", "known_error": "In our tests on 61 crystals, our DFT code and VASP agreed within 0.05 eV on a centre and 1 point on a share nine times in ten, but another choice of orbitals often changes a share by 10 to 60% of itself, and typically moves a centre by 0.1 eV, or by 0.3 for an early metal's d and 0.7 for a metal's p."}, "notes": ["Our DFT code projects the states on free atoms' orbitals, made orthogonal by Löwdin's method, and our own script averages over energy, so counts and shares are approximate.", "A shell's centre is the mean energy of the middle 80% of its filled states, over all its element's atoms, and its marks are the means around their 10% and 90% points. Its count includes its share of the bonds, so a formally empty shell has one too.", "Energies are from the Fermi level, and states are counted down to −12 eV, or −17 for Sn 5s, Sn 5p, Te 5s and Te 5p. A shell may have gaps between its marks, so its centre is a mean and needn't be a level. Weight in a distant band can pull a mark far out, and the centre too.", "Densities of states are of both spins, and are converged to about 5%, except beside narrow peaks and in dips. Those at the Fermi level are averaged over about 0.1 eV, so beside a steep edge they take in its tail.", "The rest of the states lies in shells that aren't named, such as most elements' outer s, or in no orbital, as between the atoms. Most metals' empty p shells aren't projected on, so their neighbours' counts and shares take in part of that weight.", "These states are calculated without spin–orbit coupling, which would split Sn 5p and Te 5p."], "values": {"filled_shells": {"Pd 4d": {"electrons_per_atom": 9.4, "centre_eV": -3.22, "lower_mark_eV": -5.1, "upper_mark_eV": -1.8}, "Sn 5s": {"electrons_per_atom": 1.4, "centre_eV": -8.23, "lower_mark_eV": -10.1, "upper_mark_eV": -2.2}, "Sn 5p": {"electrons_per_atom": 2.6, "centre_eV": -4.05, "lower_mark_eV": -6.7, "upper_mark_eV": -0.9}, "Te 5s": {"electrons_per_atom": 1.8, "centre_eV": -12.66, "lower_mark_eV": -14.2, "upper_mark_eV": -3.8}, "Te 5p": {"electrons_per_atom": 4.0, "centre_eV": -5.31, "lower_mark_eV": -7.2, "upper_mark_eV": -1.2}}, "states_at_the_fermi_level_per_eV_per_atom": 0.33, "mean_states_per_eV_per_atom_in_ranges_from_the_fermi_level": {"−1.5 to 0 eV": 0.38, "−0.3 to 0 eV": 0.29, "0 to 0.3 eV": 0.38, "0 to 1.5 eV": 0.36}, "shares_at_the_fermi_level_percent": {"Pd 4d": 43, "Sn 5p": 26, "Te 5p": 13, "Sn 5s": 3, "Te 5s": 3, "the rest": 11}, "states_at_the_fermi_level_per_eV_per_atom_of_its_element": {"Pd 4d": 0.21, "Sn 5s": 0.051, "Sn 5p": 0.39, "Te 5s": 0.097, "Te 5p": 0.39}}, "structure": {"cell": {"a": 7.463, "c": 3.233}, "sites": [["Pd", "3f", 0.2953, 0, 0], ["Pd", "3g", 0.6244, 0, 0.5], ["Sn", "2c", "1/3", "2/3", 0], ["Te", "1b", 0, 0, 0.5]], "relaxed_in": "r²SCAN", "starting_structure": "a calculated one from the Alexandria database"}, "ground_state": {"method": "r²SCAN", "program": "our DFT code", "energy_above_hull_meV_per_atom": 66, "magnetic_order": "none"}, "notes_on_the_results": {"notes": ["Within 1.5 eV of the Fermi level the density of states, per eV and atom and averaged over about 0.1 eV, is highest (0.72) at the lower end of that range. Within 1.5 eV of the Fermi level it is lowest (0.21) at +1.15 eV."]}, "run_times": {"this_property": ["Our DFT code, r²SCAN single point with density of states (9 atoms, 396 k-points, 2,000-point k-mesh for the density of states): 88 s on 4 vCPUs (AMD EPYC)."]}}